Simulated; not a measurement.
{"formula": "TlAlP2S7", "space_group": "C2", "property": "relaxed structure and formation energy", "method": {"name": "r²SCAN", "program": "our DFT code", "known_error": "On compounds other than oxides and halides in our tests, it missed measured formation enthalpies by 0.06 eV per atom and volumes by 1.6% on average. Its competing phases and elements may have used any of our builds. Put on one zero, their energies agreed within 0.13 meV per atom in nine of ten, but about one magnetic run in fifty ended in another state."}, "notes": ["A learned potential took the relaxation's first steps, and DFT finished it. No distortion of lower symmetry was looked for, except any that an order of spins or orbitals brings, so the crystal may be unstable against one.", "The values with spin–orbit coupling rest on a further run, with no atom moved. All the others leave it out. In our tests on six compounds, our DFT code and VASP differed by 0.01 eV per atom on average in the coupling's effect on the formation energy.", "The hull is built from a list of measured and predicted phases of these elements, in the same method. Most of those were relaxed by a learned potential and then loosely by DFT, which in a few left the potential's cell as it was.", "Without spin–orbit coupling, which lowers free atoms of Tl, Pb, Bi and Po, the cohesive energy is too high.", "A label such as S1 counts that element's sites, in the structure's order.", "Our list of phases has no other structure of this formula, so none was compared.", "The gap in r²SCAN is typically 20 to 30% too narrow, by our tests."], "values": {"formation_energy_eV_per_atom": -0.571, "energy_above_hull_meV_per_atom": 1, "cohesive_energy_eV_per_atom": 3.58, "band_gap_eV": 2.54, "gap_is_direct": false, "least_direct_gap_eV": 2.72, "density_g_per_cm3": 3.28, "volume_Å3_per_atom": 23.81, "magnetic_order": "none", "formation_energy_with_spin_orbit_eV_per_atom": -0.554, "band_gap_with_spin_orbit_eV": 2.47, "least_direct_gap_with_spin_orbit_eV": 2.66, "dimensions_of_bonding": 3, "is_polar": true, "nearest_neighbours_Å": {"P–S": 2.02, "Al–S": 2.4, "Tl–S": 3.38}, "neighbours": {"Tl": "10 S (8 at 3.38 to 3.58 and 2 at 4.03 Å) [2 more S at 4.17 Å]", "Al": "6 S (2 at 2.40 and 4 at 2.45 Å) [AlS₆ octahedron, angles 83 to 102°]", "P": "4 S (2 at 2.02, 1 at 2.03 and 1 at 2.14 Å)", "S1": "2 P at 2.14 Å (109° apart) and 2 Tl at 3.42 Å", "S2 and S4": "1 P at 2.02 Å, 1 Al at 2.45 Å (P–S–Al 85 to 115°) and 1 Tl at 3.38 to 3.48 Å", "S3": "1 P at 2.03 Å, 1 Al at 2.40 Å (P–S–Al 86°) and 2 Tl at 3.58 and 4.03 Å"}, "shortest_distances_of_other_pairs_Å": {"Tl–P": 4.19}, "lowest_mixture_of_other_formulas": [{"formula": "AlPS4", "space_group": "P-42c", "share_of_atoms": 0.545, "formation_energy_eV_per_atom": -0.699, "structure_is_from": "the Materials Project"}, {"formula": "Tl2P2S6", "space_group": "Immm", "share_of_atoms": 0.455, "formation_energy_eV_per_atom": -0.421, "structure_is_from": "the Materials Project"}], "energy_above_that_mixture_meV_per_atom": 1}, "structure": {"cell": {"a": 8.556, "b": 9.655, "c": 6.385, "beta": 96.86}, "sites": [["Tl", "2a", 0, 0, 0], ["Al", "2b", 0, 0.6035, 0.5], ["P", "4c", 0.2025, 0.2567, 0.5768], ["S", "2b", 0, 0.1274, 0.5], ["S", "4c", 0.1454, 0.4305, 0.726], ["S", "4c", 0.1634, 0.6304, 0.2214], ["S", "4c", 0.1808, 0.7746, 0.6785]], "relaxed_in": "r²SCAN", "before_relaxation": {"source": "a guess, made by putting other elements into another crystal's structure, and relaxing or resizing it with learned potentials", "space_group": "C2", "cell": {"a": 8.55, "b": 9.677, "c": 6.442, "beta": 96.99}, "sites": [["Tl", "2a", 0, 0, 0], ["Al", "2b", 0, 0.6237, 0.5], ["P", "4c", 0.2014, 0.2747, 0.5762], ["S", "2b", 0, 0.1452, 0.5], ["S", "4c", 0.1475, 0.4493, 0.7217], ["S", "4c", 0.1626, 0.6501, 0.222], ["S", "4c", 0.1824, 0.7912, 0.6781]]}}, "notes_on_the_results": {"notes": ["Through its 10 S, Tl shares edges with 2 Al and 4 P, and corners with 6 Tl, 4 Al and 4 P. Through its 6 S, Al shares edges with 2 Tl and 2 P, and corners with 4 Tl and 2 P. Through its 4 S, P shares edges with 2 Tl and 1 Al, and corners with 2 Tl, 1 Al and 1 P (P–S–P 109°).", "The formation energy is relative to hcp Tl, fcc Al, black P (measured enthalpies usually start from red P or else from white P, which lies higher) and orthorhombic S₈.", "No moments survive from a start with parallel spins.", "The band gap is indirect, from the zone-boundary point k = (0, 0, 0.5) to Γ. The least direct gap lies at Γ. Here k is in the reciprocal axes of the conventional cell."]}, "run_times": {"relaxation_and_ground_state": ["The learned potential PET-MAD, first guess at the structure, which DFT may not use (11 atoms): 13 s on 4 vCPUs (AMD EPYC).", "Our DFT code, r²SCAN single point, 2 runs (11 atoms): 8 s (36 k-points, spin-polarised) and 10 s (3×3×3 k-mesh) on 4 vCPUs.", "Our DFT code, r²SCAN relaxation (11 atoms, 36 k-points, 9 steps): 20 s on 4 vCPUs (AMD EPYC).", "Our DFT code, r²SCAN relaxation (11 atoms, 150 k-points, 2 steps): 11 s on 16 vCPUs (Intel Xeon).", "Our DFT code, r²SCAN single point with band energies (11 atoms, 36 k-points, bands at 101 k-points): 9 s on 16 vCPUs (Intel Xeon).", "Our DFT code, r²SCAN single point with band energies, 2 runs (11 atoms, 36 k-points): 8 s (bands at 15 k-points) and 15 s (bands at 25 k-points) on 4 vCPUs.", "Our DFT code, r²SCAN+SOC single point with band energies (11 atoms, 3×3×3 k-mesh, bands at 12 k-points): 12 s on 16 vCPUs (Intel Xeon).", "Together these used 13 vCPU-minutes."]}}